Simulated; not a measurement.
{"formula": "ZrI4", "space_group": "C2/c", "property": "refractive index and optical absorption", "method": {"name": "r²SCAN with spin–orbit coupling, by independent particles, with the shift that would give HSE06's gap without the coupling, and without excitons, local fields or phonons", "program": "dft", "known_error": "In our tests it missed 15 measured gaps of compounds of Tl, Pb or Bi by 0.4 eV on average, mostly too low, and eight refractive indices were 4% too high."}, "notes": ["Each transition is smeared by 0.1 eV, which limits how well an onset is placed.", "Local fields would lower the index and the absorption most for light polarised perpendicular to its chains.", "The onsets share the error of HSE06's gap. In our tests on 150 semiconductors to which it gave 1 to 4 eV, HSE06 missed the measured gap by 0.3 eV on average, and was up to about 1 eV too narrow in ionic ones.", "The remaining notes are on the crystal's structure and ground state.", "The gap of a halide in r²SCAN+rVV10 is typically 25 to 35% too narrow, by our tests.", "With spin–orbit coupling a gap in r²SCAN+rVV10 is usually too narrow, so it needn't be nearer the real one than the gap without."], "caution": "The crystal's structure or ground state is in some doubt; see the notes after the results.", "structure": {"cell": {"a": 11.826, "b": 11.837, "c": 12.982, "beta": 116.33}, "sites": [["Zr", "8f", 0.078, 0.1398, 0.1247], ["I", "8f", 0.0537, 0.3681, 0.1159], ["I", "8f", 0.0639, 0.117, 0.6207], ["I", "8f", 0.1754, 0.1172, 0.3705], ["I", "8f", 0.1882, 0.3756, 0.8652]], "relaxed_in": "r²SCAN+rVV10", "starting_structure": "a calculated one from the Materials Cloud three-dimensional crystals database, as copied in the data set Massive Atomic Diversity"}, "values": {"refractive_index_at_long_wavelengths": 2.37, "electronic_permittivity": 5.6, "refractive_index_at_589_nm": 2.67, "refractive_index_at_589_nm_by_polarisation": {"nearly perpendicular to the ab plane": 2.61, "along b": 2.7, "at 9° from a": 2.71}, "birefringence_at_long_wavelengths": 0.071, "birefringence_at_589_nm": 0.101, "abbe_number": null, "onset_of_direct_absorption_at_1_per_μm_eV": 2.47, "onset_above_band_gap_eV": 0.18, "onset_of_direct_absorption_at_10_per_μm_eV": 2.69, "direct_absorption_at_589_nm_per_μm": 0, "efficiency_of_an_ideal_solar_cell_0.5_μm_thick_by_direct_absorption_percent": 12.7}, "ground_state": {"method": "r²SCAN+rVV10", "program": "dft", "energy_above_hull_meV_per_atom": 0, "magnetic_order": "none"}, "notes_on_the_results": {"notes": ["Every transition is moved up by 0.52 eV, which without the coupling would make the least direct gap 2.56 eV, as in HSE06. The coupling narrows r²SCAN's least direct gap by 0.27 eV, to 1.77 eV, which the shift makes 2.29 eV. It narrows r²SCAN's band gap by 0.27 eV, and the same change turns the 2.56 eV in HSE06 into 2.29 eV.", "The polarisations' onsets lie close together: their spread, from where one reaches 1 per μm to where all do, is 0.08 eV.", "Up to 9 eV, the mean ε₂, smoothed by 0.1 eV, has peaks of 6.9 at 3.3 eV and 4.8 at 4.9 eV.", "The mean index rises by 0.5217 from 656 to 486 nm, for an Abbe number of 3.2, which doesn't count, since the crystal absorbs at or near those wavelengths.", "Sunlight (AM1.5G) offers 9.1 mA/cm² above the band gap of 2.29 eV, of which a film 500 nm thick on a mirror, with no reflection at its front, absorbs 6.9. With only the radiative loss of a perfect absorber with that gap, a film's efficiency would be 12.7%.", "Without the coupling, by the same functional and shift, absorption would reach 1 per μm at 2.66 eV, which is 0.10 eV above its band gap of 2.56 eV; the index at 589 nm would be 2.62; a film's efficiency would be 9.6%.", "The remaining notes are on the crystal's structure and ground state.", "The ground state's band edges weren't searched for again with spin–orbit coupling, so its gap with that may be too wide."]}, "run_times": {"this_property": ["r²SCAN single point (20 atoms, 12 k-points): 17 s on 4 vCPUs (AMD EPYC).", "r²SCAN single point (20 atoms, 75 k-points): 20 s on 16 vCPUs (AMD EPYC).", "r²SCAN single point with band energies (20 atoms, 12 k-points, bands at 42 k-points): 44 s on 16 vCPUs (Intel Xeon).", "r²SCAN single point with band energies (20 atoms, 12 k-points, bands at 5 k-points): 35 s on 4 vCPUs (AMD EPYC).", "HSE06 single point with band energies (20 atoms, 12 k-points, bands at 5 k-points): 51 s on 32 vCPUs (AMD EPYC).", "r²SCAN+SOC single point with band energies (20 atoms, 12 k-points, with a search for the band edges over many further k-points): 38 s on 16 vCPUs (AMD EPYC).", "r²SCAN+SOC single point with independent-particle optics (20 atoms, 30 k-points, 240-point k-mesh for the optics, 630 bands): 14 min on 16 vCPUs (AMD EPYC).", "r²SCAN single point with independent-particle optics (20 atoms, 30 k-points, 240-point k-mesh for the optics, 315 bands): 2.2 min on 16 vCPUs (AMD EPYC).", "r²SCAN single point with independent-particle optics (20 atoms, 30 k-points, 315 bands, k·p interpolation between the k-points): 6.2 min on 4 vCPUs (AMD EPYC).", "Together these used 5.7 vCPU-hours."]}}